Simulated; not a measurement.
{"formula": "Zr2N2Te", "space_group": "P-3m1", "property": "relaxed structure and formation energy", "method": {"name": "r²SCAN", "program": "dft", "known_error": "On compounds other than oxides and halides in our tests, it missed measured formation enthalpies by 0.06 eV per atom and volumes by 1.6% on average. Its competing phases and elements may have used any of our builds. Put on one zero, their energies agreed within 0.13 meV per atom in nine of ten, but about one magnetic run in fifty ended in another state."}, "notes": ["A learned potential took the relaxation's first steps, and DFT finished it. No distortion of lower symmetry was looked for, except any that an order of spins or orbitals brings, so the crystal may be unstable against one.", "The values with spin–orbit coupling rest on a further run, with no atom moved. All the others leave it out.", "The hull is built from a list of measured and predicted phases of these elements, in the same method. Most of those were relaxed by a learned potential and then loosely by DFT, which in a few left the potential's cell as it was.", "In our tests the cohesive energies of 22 transition metals missed by 0.4 eV per atom on average, and a compound carries its elements' errors in proportion.", "The states at the Fermi level are averaged over about 0.1 eV.", "The formation energy is relative to ω-Zr (lower in r²SCAN than its usual form), N₂ molecules and trigonal Te."], "caution": "Some of these results are doubtful; see the notes after them.", "structure": {"cell": {"a": 3.697, "c": 7.088}, "sites": [["Zr", "2d", "1/3", "2/3", 0.3198], ["N", "2d", "1/3", "2/3", 0.625], ["Te", "1a", 0, 0, 0]], "relaxed_in": "r²SCAN", "before_relaxation": {"source": "a calculated one from the Alexandria database", "space_group": "P-3m1", "cell": {"a": 3.715, "c": 7.159}, "sites": [["Zr", "2d", "1/3", "2/3", 0.3206], ["N", "2d", "1/3", "2/3", 0.6265], ["Te", "1a", 0, 0, 0]]}}, "values": {"formation_energy_eV_per_atom": -1.647, "energy_above_hull_meV_per_atom": 5, "cohesive_energy_eV_per_atom": 6.29, "band_gap_eV": 0.0, "states_at_fermi_level_per_eV_per_atom": 0.11, "unenhanced_sommerfeld_coefficient_mJ_per_K2_per_mol_of_atoms": 0.25, "density_g_per_cm3": 6.69, "volume_Å3_per_atom": 16.78, "magnetic_order": "none", "formation_energy_with_spin_orbit_eV_per_atom": -1.645, "band_gap_with_spin_orbit_eV": 0.0, "states_at_fermi_level_with_spin_orbit_per_eV_per_atom": 0.1, "dimensions_of_bonding": 3, "is_polar": false, "nearest_neighbours_Å": {"Zr–N": 2.16, "Zr–Te": 3.11}, "neighbours": {"Zr": "4 N (1 at 2.16 and 3 at 2.17 Å) and 3 Te at 3.11 Å", "N": "4 Zr (1 at 2.16 and 3 at 2.17 Å)", "Te": "6 Zr at 3.11 Å"}, "shortest_distances_of_other_pairs_Å": {"Zr–Zr": 3.33}, "lowest_mixture_of_other_formulas": [{"formula": "Zr4N5", "space_group": "C2/m", "share_of_atoms": 0.72, "formation_energy_eV_per_atom": -1.844, "structure_is_from": "OQMD"}, {"formula": "ZrTe2", "space_group": "P-3m1", "share_of_atoms": 0.2, "formation_energy_eV_per_atom": -1.065, "structure_is_from": "the Materials Project"}, {"formula": "ZrTe5", "space_group": "Cmcm", "share_of_atoms": 0.08, "formation_energy_eV_per_atom": -0.583, "structure_is_from": "the Materials Project"}], "energy_above_that_mixture_meV_per_atom": -60}, "notes_on_the_results": {"notes": ["Through its 4 N and 3 Te, Zr shares edges with 12 Zr, and corners with 3 Zr.", "The crystal lies 5 meV per atom above another structure of this formula, one built by analogy with a form of Zr₂N₂Se, in space group P6_3/mmc. That structure has a formation energy of −1.652 eV per atom and 16.8 Å³ per atom, and is listed with 10 atoms in its primitive cell. On its own mesh of k-points, that structure's gap is zero in r²SCAN.", "No lower state came from starting with parallel spins.", "Its electrons could fill whole bands, but these overlap the next by at least 0.74 eV."]}, "run_times": {"relaxation_and_ground_state": ["The learned potential PET-MAD, first guess at the structure, which DFT may not use (5 atoms): 12 s on 4 vCPUs (AMD EPYC).", "r²SCAN single point, 5 runs (5 atoms): from 6 s (450 k-points, light settings) to 10 s (1,183 k-points) on 4 vCPUs (AMD EPYC), summing to 40 s.", "r²SCAN relaxation (5 atoms, 576 k-points, 6 steps): 13 s on 4 vCPUs (AMD EPYC).", "r²SCAN relaxation (5 atoms, 1,183 k-points, 5 steps): 7 s on 16 vCPUs (AMD EPYC).", "r²SCAN single point with band energies (5 atoms, 576 k-points, bands at 296 k-points): 10 s on 4 vCPUs (AMD EPYC).", "r²SCAN single point with density of states (5 atoms, 243 k-points, 1,944-point k-mesh for the density of states): 9 s on 4 vCPUs (AMD EPYC).", "r²SCAN+SOC single point with density of states (5 atoms, 243 k-points, 1,944-point k-mesh for the density of states): 11 s on 16 vCPUs (Intel Xeon).", "Together these used 10 vCPU-minutes."]}}